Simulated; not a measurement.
{"formula": "Ba2CuGa5", "space_group": "Cmcm", "property": "Bader charges", "method": {"name": "r²SCAN, with Bader's analysis of the density", "program": "our DFT code", "known_error": "In our tests on over 100 crystals, our DFT code's and VASP's mean charges of an element differed by 0.01 e in the median, and by about 0.3 e at most, in perchlorates, where our DFT code's match a calculation with all the electrons."}, "notes": ["Sites are numbered by element in the order of the structure's list, and are given only where an element's atoms differ by 0.05 e or more.", "A Bader charge is not an oxidation state: in a salt it's usually smaller, and in an alloy it also counts how the atoms share the space.", "Our own script averages the atoms' charges, and gives any maximum of the density on a bond between two like atoms of a non-metal or metalloid to those atoms.", "Electrons between the atoms, as in an electride, count as an atom's unless the density has a maximum there."], "caution": "The crystal's structure or ground state is in some doubt; see the notes after the results.", "structure": {"cell": {"a": 4.375, "b": 19.974, "c": 9.136}, "sites": [["Ba", "4a", 0, 0, 0], ["Ba", "4c", 0, 0.2162, 0.25], ["Cu", "4c", 0, 0.5717, 0.25], ["Ga", "4c", 0, 0.4264, 0.25], ["Ga", "8f", 0, 0.1634, 0.6137], ["Ga", "8f", 0, 0.3687, 0.5125]], "relaxed_in": "r²SCAN", "starting_structure": "a calculated one from the Alexandria database"}, "values": {"mean_charges_e": {"Ba": 1.24, "Cu": -0.47, "Ga": -0.4}, "charges_of_unlike_sites_e": {"Ga1": -0.36, "Ga2": -0.38, "Ga3": -0.45}, "mean_basin_volumes_Å3": {"Ba": 27.6, "Cu": 24.1, "Ga": 24.0}}, "ground_state": {"method": "r²SCAN", "program": "our DFT code", "energy_above_hull_meV_per_atom": 97, "magnetic_order": "none"}, "notes_on_the_results": {"notes": ["The remaining notes are on the crystal's structure and ground state.", "The crystal's relaxation moved far from the starting structure."]}, "run_times": {"this_property": ["Our DFT code, r²SCAN single point with Bader charges (16 atoms, 240 k-points): 39 s on 16 vCPUs (Intel Xeon)."]}}